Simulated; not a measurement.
{"formula": "Hf2In", "space_group": "I4/mmm", "property": "surface energy and work function", "of": {"face": "(1 0 1)", "termination": "Hf, with In at 0.99 Å beneath it as cut"}, "method": {"name": "r²SCAN on a slab", "program": "dft", "known_error": "In our r²SCAN tests, work functions were 0.2 eV too low on average and up to 0.7 (37 faces of 16 crystals), and five elements' mean surface energies within 21% of measurement; compounds' are untested."}, "notes": ["The surface stress is rough: in our test on one face of a metal, it went from 0.8 to 1.9 N/m with the mesh and the thickness.", "The cut breaks 18.3 Hf–Hf (3.09 Å), 18.3 Hf–In (3.22 Å) and 4.6 In–In (3.09 Å) bonds per nm², for the two new faces together.", "The slab is bare and stoichiometric. A learned potential (PET-OMat) chose its cut and starting positions, from which r²SCAN relaxed it. A reconstruction may have been missed, and no other thickness was tried.", "The values leave out spin–orbit coupling."], "structure": {"cell": {"a": 3.091, "c": 13.8}, "sites": [["Hf", "4e", 0, 0, 0.329], ["In", "2a", 0, 0, 0]], "relaxed_in": "r²SCAN", "starting_structure": "a guess, made by putting other elements into another crystal's structure, and relaxing or resizing it with learned potentials", "slab": {"atoms": 15, "thickness_A": 15.1, "surface_cell": {"a": 3.09, "b": 7.24, "gamma": 102.3}}}, "values": {"surface_energy_J_per_m2": 1.78, "work_function_eV": 3.38, "tensile_surface_stress_averaged_over_directions_N_per_m": 1.6, "outer_atoms_move_out_from_slab_middle_A": {"Hf": -0.2}}, "ground_state": {"method": "r²SCAN", "program": "dft", "energy_above_hull_meV_per_atom": 0, "magnetic_order": "none"}, "notes_on_the_results": {"notes": ["Another cut of this face gives 1.75 J/m²."]}, "run_times": {"this_property": ["The learned potential PET-OMat, first guess at the structure, which DFT may not use (3 atoms): 19 s on 4 vCPUs (Intel Xeon).", "The learned potential PET-OMat, screening and relaxations of candidate slabs, 3 runs (at most 112 atoms): from 18 s (1 face) to 92 s (13 faces) on 16 vCPUs, summing to 2.2 min.", "r²SCAN relaxation in a fixed cell, 3 runs (cell with vacuum): from 50 s (18 atoms, 60 k-points, 4 steps) to 77 s (30 atoms, 36 k-points, 6 steps) on 16 vCPUs (Intel Xeon), summing to 3.3 min.", "r²SCAN relaxation in a fixed cell (6 atoms, 144 k-points, cell with vacuum, 4 steps): 49 s on 4 vCPUs (Intel Xeon).", "r²SCAN single point, 3 runs (cell with vacuum): from 26 s (15 atoms, 144 k-points) to 4.0 min (30 atoms, 72 k-points) on 16 vCPUs, summing to 5.7 min.", "r²SCAN single point, 5 runs: from 65 s (6 atoms, 324 k-points, cell with vacuum) to 4.8 min (6 atoms, 1,584 k-points) on 4 vCPUs (Intel Xeon), summing to 11 min.", "Together these used 3.8 vCPU-hours.", "These runs were for 4 cuts of its faces together."]}}